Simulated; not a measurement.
{"formula": "C12H12CaN2O8", "space_group": "P2_1/c", "property": "point defect", "of": {"defect": "Cl on O's site", "site": ["O", "4e", 0.2962, 0.5661, 0.5414]}, "method": {"name": "r²SCAN+rVV10 supercell at one k-point, searched from several starting structures in PBEsol, relaxed in VASP, given its energies by single points in our DFT code, corrected for its size, and set against HSE06's band edges", "program": "VASP 6.6.1 for the supercells' structures, with our DFT code for their energies, our DFT code for the band edges and the permittivity, and pydefect 0.10.1 for the correction", "known_error": "Twenty donors' levels were 0.15 eV from measured ones on average, but the seven deeper than 0.1 eV were 0.4 off and the worst 1.4; formation energies were 0.5 eV off for Schottky and Frenkel pairs, nearly all in halides, and a like calculation of neutral oxygen vacancies was 0.8 eV off. All those tests but the oxygen vacancies' had VASP's energies for the supercells, and not our DFT code's. The cells weren't relaxed again in our DFT code, which would usually change the energies only slightly."}, "notes": ["Charges from +1 to −1 were calculated, in a supercell of 140 atoms whose images lie 11.2 Å apart. There, at one mean-value k-point, away from Γ, VASP relaxed 13 defect structures with PBEsol, and then, with r²SCAN+rVV10, the best at each charge that the defect held. A relaxation stops, often at its first step in the second functional, once it is predicted to gain under 4 meV more in the first or 8 meV in the second, and that gain is counted. One that runs out of steps may have up to 50 meV left. The size correction (after Kumagai and Oba) uses a static permittivity of 3.4 to 5.4 by axis. Of three sites it is on the one that is lowest at a charge of +1, by 0.74 and 0.92 eV in PBEsol. Its other charges were started only there, and on another site its levels may differ. Of the four sites that O has, only three were calculated.", "The remaining notes are on the crystal's structure and ground state.", "The gap in r²SCAN+rVV10 is typically 20 to 30% too narrow, by our tests."], "caution": "Some of these results are doubtful; see the notes after them.", "structure": {"cell": {"a": 7.77, "b": 9.825, "c": 8.766, "beta": 94.91}, "sites": [["Ca", "2a", 0, 0, 0], ["C", "4e", 0.0897, 0.2065, 0.3138], ["C", "4e", 0.1868, 0.5147, 0.9429], ["C", "4e", 0.1997, 0.1265, 0.4317], ["C", "4e", 0.2775, 0.5825, 0.0618], ["C", "4e", 0.3117, 0.194, 0.5384], ["C", "4e", 0.4025, 0.1232, 0.6541], ["O", "4e", 0.018, 0.1435, 0.2015], ["O", "4e", 0.0753, 0.1681, 0.8372], ["O", "4e", 0.2962, 0.5661, 0.5414], ["O", "4e", 0.4643, 0.5794, 0.2809], ["N", "4e", 0.3818, 0.5131, 0.1665], ["H", "4e", 0.1031, 0.5725, 0.8611], ["H", "4e", 0.2718, 0.6913, 0.0805], ["H", "4e", 0.3266, 0.1968, 0.0331], ["H", "4e", 0.3515, 0.5767, 0.4452], ["H", "4e", 0.38, 0.5162, 0.6113], ["H", "4e", 0.4903, 0.1707, 0.7405]], "relaxed_in": "r²SCAN+rVV10", "starting_structure": "a measured one from the Crystallography Open Database"}, "values": {"host_band_gap_eV": 3.89, "stable_charges": null, "transition_levels": [{"charges": "+1/0", "above_valence_band_eV": null, "below_conduction_band_eV": null}], "formation_energy_with_fermi_level_at_valence_band_top_eV": {"+1": -0.6, "0": null}, "formation_energy_with_fermi_level_in_mid_gap_eV": 1.35, "growth_for_these_energies": {"chemical_potentials_from_elements_at_0_K_eV": {"Cl": -2.16, "O": -2.39}, "in_equilibrium_with": ["the phases into which the crystal would decompose, in its place", "elemental C", "solid CaCO₃ from the Materials Project", "solid CaCO₃·6H₂O from the Materials Project", "solid (NH₄)₂CO₃·H₂O from OQMD", "solid NH₄Cl from the Materials Project", "solid (NH₄)₄(CO₃)(HCO₃)₂·H₂O from the Materials Project"]}}, "ground_state": {"method": "r²SCAN+rVV10", "program": "our DFT code", "energy_above_hull_meV_per_atom": 266, "magnetic_order": "none"}, "notes_on_the_results": {"notes": ["Aligned by the mean electrostatic potential, HSE06's valence-band top lies 0.49 eV below r²SCAN+rVV10's, and its conduction-band bottom 0.37 eV above r²SCAN+rVV10's, whose gap is 3.02 eV with the supercell's settings. Unless it is said below, a deep level stays put while those edges move, so its depth changes by that edge's shift.", "The formation energies and levels are from single points in our DFT code with r²SCAN+rVV10, at the same k-point, on the structures that VASP relaxed: the perfect cell's and the defect's at charges of +1, 0 and −1. The elements' energies are our DFT code's too, as the chemical potentials are. The structures, the spins, the orbitals that decide which states count and the trapped electron's binding are VASP's. So are r²SCAN's own gap and band edges above.", "The level (+1/0) isn't settled: at a charge of 0, the search for a trapped electron found only one that has at most a quarter of its orbital on any one atom, and whose depth this method can't give. Such a carrier can still be a small polaron that one atom shares with its neighbours. By r²SCAN or r²SCAN+rVV10, with the self-interaction taken out, most that we examined had over two thirds of their orbital on seven atoms. At a charge of −1 the electron has a wide orbital made of the band's own states, so that electron's energy is counted from the conduction-band bottom, and moves with it from r²SCAN to HSE06.", "At a charge of +1, it has 2 H at 1.86 to 1.89 Å, where O had 2 H at 0.99 Å, and 2 H atoms have moved 0.8 to 1.0 Å away from the defect's site. At a charge of −1, it has 2 H at 1.91 to 1.96 Å, where O had 2 H at 0.99 Å, and lies 0.3 Å off the site, and one H atom has moved 1.2 Å away from the defect's site.", "By these energies the crystal can't form from H₂, N₂ and O₂ at 1000 K and 1 bar (−0.71 eV for H, −1.03 eV for N and −1.10 eV for O), so, of the growths that its competing phases allow, the one that needs the least of those gases is taken, whether or not it is the best. These energies put the crystal 266 meV per atom above its competing phases of other formulas, so it is taken as level with them, which narrows the chemical potentials' range or fixes them.", "At a charge of −1 the extra electrons spread widely from each of the search's usual starting structures that settled in PBEsol, whose conduction band lies too low. So four distorted starting structures were relaxed again at a k-point where that band lies 0.06 eV higher. None gave a settled structure with those electrons localised in the gap. A DX centre isn't ruled out.", "These further numbers aren't settled. A state at a charge of 0 isn't counted, since a carrier might trap itself more deeply. If it is counted, then by r²SCAN+rVV10's own states, at +1, 0 and −1, (+1/0) lies 0.87 eV below the conduction-band bottom. A carrier in a wide orbital is counted from its band edge there, and moves with it from r²SCAN to HSE06. The energy of an electron in a wide orbital depends on the cell. At its one k-point, the perfect crystal's lowest empty level lies 0.01 eV above the conduction-band bottom. At a charge of 0 the search for a trapped electron found one that is bound by 1.84 eV, but only 23% of it lies on its leading atom. The distortion that traps the electron costs 0.54 eV, so that its light would peak at 1.51 eV.", "At a charge of −1, but for the move of the conduction-band bottom to HSE06's, electrons are bound hardly more deeply than in the perfect crystal, if at all, and may lie on the host. So that charge isn't counted. Whether a charge more negative than 0 is stable isn't known, since that turns on an energy that this method can't give.", "These numbers aren't settled, and are only for information. The charges that came out stable are +1 and −1. With the Fermi level at the valence-band top, the formation energy came out at 3.04 eV or less at a charge of 0 and 6.59 eV at −1. A bound isn't a run's energy, but that of the next charge with a weakly bound carrier added. Counted from the valence-band top, the runs put the level (+1/−1) at 3.59 eV.", "With the Fermi level less than 0.60 eV above the valence-band top its energy is below zero, so it would form until it had pushed the Fermi level back. No growth is in equilibrium with so unstable a crystal. Its own atoms' chemical potentials are on average 0.27 eV higher than those that are used, and one element's may be many times that, which would shift the formation energies, but not the levels. The supercell's shape and volume were held, and the strain around this Cl reaches its images, so the formation energies may be too high or too low.", "Only the nearest neighbours are listed, so longer bonds may be left out. HSE06 often makes so wide a gap too narrow, by a few tenths of an eV or, in the widest, by over 2 eV, so levels may lie further from one edge or both than is given, and one just inside the true gap may be missed. The edges' error also passes into the formation energies of charged states, and of those with a shallow or localised carrier."]}, "run_times": {"this_property": ["Our DFT code, r²SCAN single point, 2 runs (70 atoms): 8 s (16 k-points) and 21 s (60 k-points) on 16 vCPUs (AMD EPYC).", "Our DFT code, r²SCAN single point with band energies, 4 runs (70 atoms): from 15 s (16 k-points, bands at 26 k-points) to 30 s (16 k-points, bands at 69 k-points) on 16 vCPUs, summing to 82 s.", "Our DFT code, HSE06 single point with band energies (70 atoms, 8 k-points, bands at 3 k-points): 2.9 min on 32 vCPUs (Intel Xeon).", "Our DFT code, r²SCAN DFPT Γ-point phonons, permittivity and Born charges with their ground state (70 atoms, 16 k-points, further k-points of its own for the field's response): 5.0 min on 16 vCPUs (Intel Xeon).", "pydefect, finite-size charge corrections, 23 runs: 2 to 6 s each on 4 vCPUs, summing to 79 s.", "Our DFT code, r²SCAN+rVV10 single point, 4 runs (140 atoms, 1 k-point): from 59 s (charged cell) to 2.0 min (spin-polarised) on 4 vCPUs (Intel Xeon), summing to 5.6 min.", "Our DFT code, r²SCAN+rVV10 single point with band energies (70 atoms, 36 k-points, bands at 4 k-points): 2.5 min on 4 vCPUs (Intel Xeon).", "Its runs, timed or not, include those on the perfect crystal, and any on an element, but not those behind its hull of competing phases."]}}